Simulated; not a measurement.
{"formula": "Li2HfTiPt2In2", "space_group": "P-4m2", "property": "Bader charges", "method": {"name": "r²SCAN, with Bader's analysis of the density", "program": "our DFT code", "known_error": "In our tests on over 100 crystals, our DFT code's and VASP's mean charges of an element differed by 0.01 e in the median, and by about 0.3 e at most, in perchlorates, where our DFT code's match a calculation with all the electrons."}, "notes": ["A Bader charge is not an oxidation state: in a salt it's usually smaller, and in an alloy it also counts how the atoms share the space.", "Our own script averages the atoms' charges, and gives any maximum of the density on a bond between two like atoms of a non-metal or metalloid to those atoms.", "The values leave out spin–orbit coupling.", "The remaining notes are on the crystal's structure and ground state.", "In an intermetallic compound, boride, carbide or silicide of a transition metal, the gap in r²SCAN can be too wide as well as too narrow."], "structure": {"cell": {"a": 4.526, "c": 6.409}, "sites": [["Li", "2g", 0, 0.5, 0.2641], ["Hf", "1a", 0, 0, 0], ["Ti", "1c", 0.5, 0.5, 0.5], ["Pt", "2g", 0, 0.5, 0.7453], ["In", "1b", 0.5, 0.5, 0], ["In", "1d", 0, 0, 0.5]], "relaxed_in": "r²SCAN", "starting_structure": "a calculated one from the Open Quantum Materials Database"}, "values": {"mean_charges_e": {"Li": 0.84, "Hf": 1.57, "Ti": 1.37, "Pt": -2.28, "In": -0.03}, "mean_basin_volumes_Å3": {"Li": 3.3, "Hf": 15.2, "Ti": 11.9, "Pt": 28.3, "In": 20.5}}, "ground_state": {"method": "r²SCAN", "program": "our DFT code", "energy_above_hull_meV_per_atom": 3, "magnetic_order": "none"}, "run_times": {"this_property": ["Our DFT code, r²SCAN single point with Bader charges (8 atoms, 256 k-points): 32 s on 4 vCPUs (Intel Xeon)."]}}